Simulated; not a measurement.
{"formula": "RhSnTe", "space_group": "P2_1/c", "property": "band gap", "method": {"name": "HSE06, without phonons or spin–orbit coupling, but for the values that name the coupling", "program": "dft"}, "notes": ["The change that spin–orbit coupling makes to the gap is from HSE06 made self-consistent with it.", "Coordinates of k are in the reciprocal axes of the conventional cell."], "caution": "The crystal's structure or ground state is in some doubt; see the notes after the results.", "values": {"band_gap_eV": 0.51, "gap_type": "indirect", "valence_top_at": "zone-boundary point k = (0.5, 0, 0)", "conduction_bottom_at": "zone-boundary point k = (0.5, 0.5, −0.5)", "least_direct_gap_eV": 0.66, "least_direct_gap_at": "zone-boundary point k = (0.5, 0, 0)", "band_gap_with_spin_orbit_eV": 0.49, "least_direct_gap_with_spin_orbit_eV": 0.65}, "structure": {"cell": {"a": 6.723, "b": 6.642, "c": 6.815, "beta": 116.92}, "sites": [["Rh", "4e", 0.234, 0.0024, 0.2162], ["Sn", "4e", 0.1506, 0.6517, 0.3344], ["Te", "4e", 0.3441, 0.1283, 0.6316]], "relaxed_in": "r²SCAN", "starting_structure": "a calculated one from the Open Quantum Materials Database"}, "ground_state": {"method": "r²SCAN", "program": "dft", "energy_above_hull_meV_per_atom": 0, "band_gap_eV": 0.24, "band_gap_with_spin_orbit_eV": 0.21, "magnetic_order": "none"}, "notes_on_the_results": {"notes": ["The coupling changes the ground state's gap by at most a third, and on average narrows its direct gaps by under a third of the least one, so the bands are taken not to be inverted by it.", "The remaining notes are on the crystal's structure and ground state.", "Learned potentials relaxed some other structures of this formula and put them higher, and DFT didn't calculate them, so one may still be lower."], "on_the_method": {"known_error": "In our tests on 13 compounds of Ru, Rh or Os without moments, to which it gave under 2.3 eV, HSE06's gap was always wider than the measured one, by 0.35 eV on average."}}, "run_times": {"this_property": ["HSE06 single point with band energies, 6 runs (12 atoms): from 25 s (36 k-points, bands at 7 k-points) to 55 s (64 k-points, bands at 5 k-points) on 16 vCPUs, summing to 4.2 min.", "HSE06 single point, 3 runs (12 atoms): from 27 s (3×3×3 k-mesh) to 3.4 min (64 k-points) on 16 vCPUs, summing to 4.4 min.", "HSE06+SOC single point with band energies, 2 runs (12 atoms, 36 k-points): 2.2 min (bands at 7 k-points) and 2.3 min (bands at 2 k-points) on 32 vCPUs (AMD EPYC).", "Together these used 4.7 vCPU-hours."]}}